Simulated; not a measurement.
{"formula": "KLiZnP2O7", "space_group": "Pmc2_1", "property": "effective masses", "method": {"name": "r²SCAN without spin–orbit coupling or phonons, as the bare bands' conductivity masses, averaged over each edge's carriers at 300 K", "program": "The DFT code and BoltzTraP2 26.3.1", "known_error": "We have no test on bands as narrow as its holes', whose masses depend strongly on the functional, and whose real carriers often hop as small polarons, while in our tests the electrons' masses of 12 semiconductors were 8% off HSE06's."}, "notes": ["A carrier's mass is the harmonic mean over directions.", "The distance to the next band is the least at one k-point, among the states within 0.1 eV of the edge.", "Coordinates of k are in the reciprocal axes of the conventional cell.", "The remaining notes are on the crystal's structure and ground state.", "The gap in r²SCAN is typically 20 to 30% too narrow, by our tests."], "values": {"electron_mass_mₑ": 0.55, "electron_masses_by_direction_mₑ": {"along a": 0.52, "along c": 0.56, "along b": 0.57}, "electron_density_of_states_mass_mₑ": 0.55, "effective_density_of_conduction_states_at_300_K_per_cm3": 1e+19, "conduction_bottom_at": "Γ", "distance_to_the_next_conduction_band_eV": 0.82, "hole_mass_mₑ": 6.1, "hole_masses_by_direction_mₑ": {"along c": 3.4, "along b": 6.0, "along a": 28}, "hole_density_of_states_mass_mₑ": 7.7, "effective_density_of_valence_states_at_300_K_per_cm3": 5.4e+20, "valence_top_at": "near k = (0, 0.36, 0)", "distance_to_the_next_valence_band_eV": 0.0}, "structure": {"cell": {"a": 12.424, "b": 5.054, "c": 10.24}, "sites": [["K", "2a", 0, 0.0097, 0], ["K", "2b", 0.5, 0.5075, 0.2757], ["Li", "4c", 0.2509, 0.4632, 0.9868], ["Zn", "4c", 0.2493, 0.0387, 0.2835], ["P", "4c", 0.1174, 0.4733, 0.7304], ["P", "4c", 0.3825, 0.0307, 0.5359], ["O", "2a", 0, 0.4493, 0.2879], ["O", "2b", 0.5, 0.0592, 0.9835], ["O", "4c", 0.1245, 0.172, 0.7423], ["O", "4c", 0.1265, 0.4252, 0.0934], ["O", "4c", 0.1951, 0.391, 0.3256], ["O", "4c", 0.3057, 0.1173, 0.9443], ["O", "4c", 0.3747, 0.078, 0.1749], ["O", "4c", 0.3735, 0.3259, 0.5269]], "relaxed_in": "r²SCAN", "starting_structure": "a calculated one from the Materials Project"}, "ground_state": {"method": "r²SCAN", "program": "dft", "energy_above_hull_meV_per_atom": 0, "magnetic_order": "none"}, "run_times": {"this_property": ["r²SCAN single point with band energies, 6 runs (48 atoms, 16 k-points): from 16 s (bands at 9 k-points) to 2.8 min (bands at 320 k-points) on 16 vCPUs (AMD EPYC), summing to 10 min.", "BoltzTraP2, band interpolation and Boltzmann transport (48 atoms, 10 bands, 366 irreducible k-points): 10 s on 4 vCPUs (AMD EPYC).", "Together these used 2.7 vCPU-hours."]}}